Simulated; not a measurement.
{"title": "Electromigration barriers: the Si vacancy on ZrSi2(021)", "crystal": {"formula": "ZrSi2", "structure": "C49", "space group": "Cmcm (63)", "r²SCAN conventional cell's edges in Å, and its angles": [3.688, 14.866, 3.666, 90.0, 90.0, 90.0]}, "face": "An ideal cut, bare and relaxed, with no search for a reconstruction or segregation. It has Si outermost. Of this plane's 6 ideal cuts it's the lowest in r²SCAN, at the exact composition. Of the 5 densest lattice planes that were compared, this has the lowest r²SCAN surface energy, as the mean of a cut's two sides. Those cuts are all between whole layers. A face with only part of its top layer wasn't among them, and can be lower.", "method": "Plane-wave PAW DFT, in a periodic slab of 90 atoms, 8.9 Å thick, with its lowest layers held, about 15 Å of vacuum and a dipole correction, at the perfect crystal's lattice at 0 K, with no spin–orbit coupling or zero-point energy. The learned potential PET-MAD proposed the starting structures, and gives none of the values. Structures and vibrations are r²SCAN's, without spin, with 0.25 eV of Gaussian smearing and k-points about 0.25 Å⁻¹ apart. Energies are single points on an interpolated mesh that is twice as fine, extrapolated from 0.15 eV of smearing to none, each with a search for lower electronic and magnetic states at 0.38 Å⁻¹. PBEsol and RPBE take those structures, scaled to their own volumes of the crystal. The smooth cutoff's middle is 360 eV in r²SCAN and 360 eV in the others. The vibrations of form 2, the saddle of hop 9, the saddle of hop 10 and the saddle of hop 11 were run separately, in 14 minutes on an H100, and aren't among its listed runs.", "lab_check": "This method missed its lab check. The main method differed from 11 measured barriers of a metal's own adatom, on faces of Al, Cu, Ir, Rh and W, by 22% on average (9 too high), and gave no value for 1 more. Our limit for passing is 20%. Vacancies, formation energies and compounds' faces are unchecked.", "our_tests": "In r²SCAN, on pure metals, larger slabs moved 47 defects' easiest barriers on average by 5% of their mean size (0.29 eV at most, and 8 by over 10%), their formation energies by 10% (0.22 eV, and 22), and 39 activation energies by 4% (0.28 eV, and 7). Denser k-points moved barriers and activation energies by under 1% on average, and δD's prefactor by up to twofold. Compounds' faces weren't tested so. A search can miss a lower form or route. ", "about": "As this defect travels it carries 1 Si atom the other way. A migration barrier is the highest saddle of the lowest route found on which the defect advances without end, over the lowest form that has the same atoms, which needn't lie on that route. How much it carries depends on its number too, so the activation energy adds its formation energy, with atoms taken from or given to the bulk. That is an effective energy at 300 °C, with the chemical potentials that the bulk's single defects set at the exact composition. δD is its number per area in equilibrium, with its vibrations' entropy, times its diffusion coefficient and an atom's volume, on a terrace with no steps or thermal expansion. Neither δD nor the activation energy is given where it forms for under 0.15 eV in this slab, since a face with so cheap a defect wouldn't stay as it was cut. Rates are from classical harmonic transition-state theory, with the forms in equilibrium with each other, and are poor for barriers under about 0.15 eV. All methods use r²SCAN's vibrations of all the free atoms, in which any mode under 0.8 THz counts as that, but for a saddle's unstable one. Diffusion is that of a walk on the listed hops. A hop with no prefactor of its own takes that of r²SCAN's limiting one, and a form with no vibrations of its own takes the entropy of r²SCAN's lowest. The walk's count of parallel paths can be threefold off. The temperatures stand for a working chip, an accelerated test and the hottest step in making its wiring, at zero pressure. The current's force isn't calculated here. Lengths are in Å, volumes in Å³, charges in e and moments in μB. Bader charges are rough, and are left out where the program found their basins unstable.", "search": {"about": "The potential tried hops of near atoms of either element into an empty site, and of two in a chain where one alone fell back. The defect had to stay within about 5 Å across, with at most three further misplaced atoms or empty sites, and no deeper than 1.6 Å. It sought no saddle over 7 eV. r²SCAN screened the likely hops by single points, and refined the lowest routes by climbing-image elastic bands.", "on the potential": {"forms": 24, "elastic bands": 124}, "in r²SCAN": {"single points": 32, "relaxations": 8, "elastic bands": 11}}, "effective formation energy of its lowest form, eV": {"PBEsol": 0.51, "RPBE": 0.39}, "supercell": [[9.2195, 8.288, 0.0], [-9.2195, 8.288, 0.0], [0.0, 0.0, 24.0]], "top layers of the clean face, in r²SCAN": {"Si": {"mean Bader charge": -0.67}, "Zr": {"mean Bader charge": 1.52}}, "forms, with energies over each method's lowest": [{"form": 1, "energy, eV": {"r²SCAN": 0.0, "PBEsol": 0.01, "RPBE": 0.0}, "in r²SCAN": {"parts": [{"part": "Si vacancy", "site's depth under the top": 0.0, "neighbours": {"Si": "1 at 2.09", "Zr": "1 at 2.84, 1 at 2.85, 2 at 2.93"}, "neighbours in the perfect cell": {"Si": "1 at 2.32", "Zr": "2 at 2.79, 2 at 2.84"}, "neighbours' mean Bader charges": {"Si": -1.22, "Zr": 1.49}}], "other atoms far off any site, with that distance": [["Si", 1.97]], "structure": {"elements, in order": "Si20Zr10Si39Zr20", "positions": [[-3.6878, 12.0593, 6.5], [-3.6878, 8.6075, 6.8414], [5.5317, 7.7901, 8.4824], [-3.6878, 12.6263, 8.8238], [0.0, 12.0593, 6.5], [0.0, 8.6075, 6.8414], [0.0, 16.0781, 8.4824], [0.0, 12.6263, 8.8238], [1.8439, 3.7713, 6.5], [-7.3756, 8.6075, 6.8414], [1.8439, 7.7901, 8.4824], [1.8439, 4.3383, 8.8238], [3.6878, 12.0593, 6.5], [3.6878, 8.6075, 6.8414], [-5.5317, 7.7901, 8.4824], [3.6878, 12.6263, 8.8238], [-1.8439, 3.7713, 6.5], [7.3756, 8.6075, 6.8414], [-1.8439, 7.7901, 8.4824], [-1.8439, 4.3383, 8.8238], [-1.8439, 14.1603, 7.5363], [-1.8439, 10.5253, 7.7874], [1.8439, 14.1603, 7.5363], [1.8439, 10.5253, 7.7874], [3.6878, 5.8723, 7.5363], [-5.5317, 10.5253, 7.7874], [-3.6878, 5.8723, 7.5363], [5.5317, 10.5253, 7.7874], [0.0, 5.8723, 7.5363], [0.0, 2.2373, 7.7874], [-3.6843, 10.4447, 9.8174], [7.3849, 6.9855, 10.1287], [5.5414, 6.1647, 11.7579], [-3.6772, 11.0571, 12.1818], [-3.6815, 8.9078, 13.1504], [-1.8072, 13.6447, 13.4314], [-3.6685, 9.2296, 15.4551], [0.0155, 10.4189, 9.7909], [-7.3657, 6.9807, 10.1464], [-0.0197, 14.4567, 11.7971], [0.0082, 11.0193, 12.1228], [0.0272, 8.8609, 13.1079], [1.8626, 13.6431, 13.5105], [-0.0067, 12.9375, 14.9488], [0.0995, 9.0916, 15.4184], [1.8383, 2.1356, 9.7982], [3.686, 6.9799, 10.1396], [1.8302, 6.1854, 11.7507], [1.8315, 2.7432, 12.1492], [-7.3674, 8.8864, 13.1381], [3.6523, 5.3847, 13.2137], [1.6936, 4.5121, 14.9592], [-7.3734, 9.115, 15.4421], [3.6919, 10.4381, 9.7992], [-3.6929, 6.9798, 10.1413], [-5.5311, 6.177, 11.7924], [3.6938, 10.9824, 12.1542], [3.6996, 8.9417, 13.3568], [-3.6872, 5.3476, 13.5168], [3.6922, 12.892, 14.9787], [3.7773, 5.3077, 15.5612], [-1.8553, 2.1304, 9.8004], [-0.016, 6.9939, 10.1161], [-1.8534, 6.1867, 11.7678], [-1.8442, 2.72, 12.1339], [7.3436, 8.8423, 13.1192], [-0.051, 5.3704, 13.4453], [-1.8274, 4.6517, 14.9762], [7.247, 9.0434, 15.4287], [-1.8399, 12.5328, 10.8019], [-1.8412, 8.9132, 11.1369], [-1.7485, 10.8431, 14.144], [5.5115, 7.1888, 14.3254], [1.8518, 12.5358, 10.8321], [1.867, 8.91, 11.1344], [1.8106, 10.906, 14.1222], [-0.0085, 15.6159, 14.39], [3.6826, 4.2197, 10.7937], [-5.5262, 8.9114, 11.1393], [-5.5677, 10.8795, 14.1808], [1.833, 7.2438, 14.3232], [-3.6875, 4.2411, 10.8334], [5.506, 8.8937, 11.1468], [5.5736, 10.9054, 14.134], [-5.5048, 7.3239, 14.3898], [-0.0026, 4.2522, 10.814], [-0.0047, 0.6137, 11.143], [-0.0409, 2.5457, 14.1661], [-1.8359, 7.3364, 14.3706]]}}}, {"form": 2, "energy, eV": {"r²SCAN": 0.1, "PBEsol": 0.0, "RPBE": 0.05}, "in r²SCAN": {"parts": [{"part": "Si vacancy", "site's depth under the top": 0.0}], "its vibrations' entropy over form 1's, in k": -0.2, "its share of these defects at 300 °C": 0.05}}, {"form": 3, "energy, eV": {"r²SCAN": 0.3, "PBEsol": 0.16, "RPBE": 0.21}, "in r²SCAN": {"parts": [{"part": "Si vacancy", "site's depth under the top": 0.5}]}}, {"form": 4, "energy, eV": {"r²SCAN": 0.39, "PBEsol": 0.35, "RPBE": 0.32}, "in r²SCAN": {"parts": [{"part": "Si vacancy", "site's depth under the top": 0.0}], "other atoms far off any site, with that distance": [["Si", 1.84]]}}, {"form": 5, "energy, eV": {"r²SCAN": 1.28, "PBEsol": 1.26, "RPBE": 1.11}, "in r²SCAN": {"parts": [{"part": "Si vacancy", "site's depth under the top": 0.5}], "other atoms far off any site, with that distance": [["Si", 2.0]]}}, {"form": 6, "energy, eV": {"r²SCAN": 1.44, "PBEsol": 1.34, "RPBE": 1.25}, "in r²SCAN": {"parts": [{"part": "Si vacancy", "site's depth under the top": 0.0}], "other atoms far off any site, with that distance": [["Si", 1.59]]}}, {"form": 7, "energy, eV": {"r²SCAN": 1.49, "PBEsol": 1.63, "RPBE": 1.34}, "in r²SCAN": {"parts": [{"part": "Si vacancy", "site's depth under the top": 0.5}, {"part": "Si vacancy", "site's depth under the top": 0.0}, {"part": "Si adatom", "height over the top": 0.94, "straight beneath": "Si, 6.2 down", "neighbours": {"Si": "1 at 2.25", "Zr": "2 at 2.73"}}], "the parts' distances from each other": [4.85, 3.29, 2.32], "other atoms far off any site, with that distance": [["Si", 1.94]]}}], "hops, with energies likewise": [{"hop": 1, "from form": 1, "to form": 2, "moves": ["Si goes 1.95 Å, from off the sites to Si's site"], "saddle, eV": {"r²SCAN": 0.35, "PBEsol": 0.26, "RPBE": 0.28}}, {"hop": 2, "from form": 2, "to form": 4, "moves": ["Si goes 1.84 Å, from Si's site to off the sites"], "saddle, eV": {"r²SCAN": 0.56, "PBEsol": 0.46, "RPBE": 0.47}}, {"hop": 3, "from form": 3, "to form": 3, "moves": ["Si goes 3.65 Å, from Si's site to Si's site"], "saddle, eV": {"PBEsol": 0.97, "RPBE": 0.86}, "r²SCAN Vineyard prefactor from form 1, THz": 20.0}, {"hop": 4, "from form": 5, "to form": 3, "moves": ["Si goes 1.99 Å, from off the sites to Si's site"], "saddle, eV": {"r²SCAN": 1.39, "PBEsol": 1.23, "RPBE": 1.18}}, {"hop": 5, "from form": 2, "to form": 6, "moves": ["Si goes 1.63 Å, from Si's site to off the sites"], "saddle, eV": {"r²SCAN": 1.46, "PBEsol": 1.31, "RPBE": 1.26}}, {"hop": 6, "from form": 7, "to form": 1, "moves": ["Si goes 2.11 Å, from off the sites to Si's site", "Si goes 1.85 Å"], "saddle, eV": {"r²SCAN": 1.6, "PBEsol": 1.71, "RPBE": 1.46}}, {"hop": 7, "from form": 3, "to form": 1, "moves": ["Si goes 3.77 Å, from Si's site to off the sites"], "saddle, eV": {"r²SCAN": 1.93, "PBEsol": 1.82, "RPBE": 1.69}, "r²SCAN Vineyard prefactor from form 1, THz": 8.0}, {"hop": 8, "from form": 6, "to form": 3, "moves": ["Si goes 4.49 Å, from off the sites to Si's site"], "saddle, eV": {"PBEsol": 1.95, "RPBE": 1.7}, "r²SCAN Vineyard prefactor from form 1, THz": 15.0}, {"hop": 9, "from form": 3, "to form": 7, "moves": ["Si goes 1.93 Å, from Si's site to off the sites", "Si goes 2.32 Å, from Si's site to off the sites"], "saddle, eV": {"r²SCAN": 2.04, "PBEsol": 2.04, "RPBE": 1.82}, "r²SCAN Vineyard prefactor from form 1, THz": 33.0, "note": "To within 0.15 Å, its saddle is also that of this hop in another orientation, and they share its rate in the diffusion."}, {"hop": 10, "from form": 4, "to form": 5, "moves": ["Si goes 3.31 Å"], "saddle, eV": {"r²SCAN": 2.05, "PBEsol": 2.03, "RPBE": 1.79}, "r²SCAN Vineyard prefactor from form 1, THz": 14.0}, {"hop": 11, "from form": 2, "to form": 3, "moves": ["Si goes 3.68 Å, from Si's site to Si's site"], "saddle, eV": {"r²SCAN": 2.08, "PBEsol": 1.97, "RPBE": 1.85}, "r²SCAN Vineyard prefactor from form 1, THz": 13.0}], "directions": {"along [100]": {"the hops in one period of r²SCAN's route, each in some orientation and sense": [3], "limiting hop": {"r²SCAN": 3, "PBEsol": 3, "RPBE": 3}, "migration barrier, eV": {"PBEsol": 0.97, "RPBE": 0.86}, "form 1 isn't on this route, whose barrier from its own lowest form is, in eV": {"r²SCAN": 0.65, "PBEsol": 0.81, "RPBE": 0.66}, "activation energy, with its formation, eV": {"r²SCAN": 1.32, "PBEsol": 1.48, "RPBE": 1.26, "spread": "0.22 eV, or 16% of their mean size"}, "rates": {"r²SCAN unstable mode, i THz": 2.0, "r²SCAN Vineyard prefactor from form 1, in the fixed cell, THz": 20.0, "prefactor in a method with another limiting hop or lowest form, from r²SCAN's vibrations of those, as used, THz": {"PBEsol": 25.0}, "log10 of the passages over one such saddle each way, per second, over the number of defects in the lowest form": {"100 °C": {"r²SCAN": 0.5, "PBEsol": 0.3, "RPBE": 1.7, "spread": 1.4}, "300 °C": {"r²SCAN": 5.0, "PBEsol": 4.9, "RPBE": 5.7, "spread": 0.8}, "400 °C": {"r²SCAN": 6.2, "PBEsol": 6.2, "RPBE": 6.9, "spread": 0.7}}}, "log10 of the defect's own diffusion coefficient at 300 °C, in cm²/s": {"r²SCAN": -10.2, "PBEsol": -10.5, "RPBE": -9.5}, "log10 of δD, in cm³/s": {"100 °C": {"r²SCAN": -27.7, "PBEsol": -29.8, "RPBE": -26.8, "spread": 3.0}, "300 °C": {"r²SCAN": -21.5, "PBEsol": -22.9, "RPBE": -20.9, "spread": 2.0}, "400 °C": {"r²SCAN": -19.8, "PBEsol": -20.9, "RPBE": -19.3, "spread": 1.6}}, "limiting saddle, in r²SCAN": {"moving atoms": [{"element": "Si", "off the straight line": 0.64, "neighbours": {"Si": "1 at 2.25", "Zr": "1 at 2.77, 2 at 3.00"}, "Bader charge": -0.47}], "structure": {"elements, in order": "Si20Zr10Si39Zr20", "positions": [[-3.6878, 12.0593, 6.5], [-3.6878, 8.6075, 6.8414], [5.5317, 7.7901, 8.4824], [-3.6878, 12.6263, 8.8238], [0.0, 12.0593, 6.5], [0.0, 8.6075, 6.8414], [0.0, 16.0781, 8.4824], [0.0, 12.6263, 8.8238], [1.8439, 3.7713, 6.5], [-7.3756, 8.6075, 6.8414], [1.8439, 7.7901, 8.4824], [1.8439, 4.3383, 8.8238], [3.6878, 12.0593, 6.5], [3.6878, 8.6075, 6.8414], [-5.5317, 7.7901, 8.4824], [3.6878, 12.6263, 8.8238], [-1.8439, 3.7713, 6.5], [7.3756, 8.6075, 6.8414], [-1.8439, 7.7901, 8.4824], [-1.8439, 4.3383, 8.8238], [-1.8439, 14.1603, 7.5363], [-1.8439, 10.5253, 7.7874], [1.8439, 14.1603, 7.5363], [1.8439, 10.5253, 7.7874], [3.6878, 5.8723, 7.5363], [-5.5317, 10.5253, 7.7874], [-3.6878, 5.8723, 7.5363], [5.5317, 10.5253, 7.7874], [0.0, 5.8723, 7.5363], [0.0, 2.2373, 7.7874], [-3.6816, 10.4364, 9.8101], [7.3929, 6.9826, 10.1249], [5.5302, 6.1658, 11.7928], [-3.672, 11.0364, 12.168], [-3.6764, 8.8932, 13.1481], [-1.7892, 13.6467, 13.4338], [-3.6753, 9.208, 15.4521], [0.0079, 10.4314, 9.7985], [-7.3699, 6.9852, 10.1419], [-0.0228, 14.4616, 11.8015], [0.0259, 11.0066, 12.1397], [0.0515, 8.8361, 13.1271], [1.8493, 13.6383, 13.5125], [-0.0095, 12.9353, 14.9846], [0.06, 9.0667, 15.4361], [1.8377, 2.1484, 9.8101], [3.6878, 6.9715, 10.1347], [1.8454, 6.1658, 11.7928], [1.8281, 2.7484, 12.168], [-7.387, 8.8931, 13.1481], [3.6878, 5.3523, 13.2153], [3.6883, 5.0601, 15.4463], [-7.3882, 9.2079, 15.4521], [3.6878, 10.4371, 9.8014], [-3.6935, 6.9852, 10.1419], [-5.5317, 6.187, 11.7891], [3.6878, 11.0175, 12.1417], [3.6878, 8.8402, 13.1279], [-3.6932, 5.3503, 13.5125], [3.6878, 12.9532, 14.9873], [3.6878, 9.1252, 15.4365], [-1.8518, 2.1435, 9.7985], [-0.0173, 6.9826, 10.1249], [-1.821, 6.1736, 11.8015], [-1.8698, 2.7187, 12.1397], [7.3241, 8.8361, 13.127], [-0.0546, 5.3586, 13.4339], [-1.8343, 4.6473, 14.9847], [7.3156, 9.0667, 15.4361], [-1.837, 12.5344, 10.8164], [-1.8373, 8.9068, 11.1404], [-1.7393, 10.8295, 14.1564], [5.4686, 7.2316, 14.3923], [1.8464, 12.5473, 10.8225], [1.8486, 8.8951, 11.1166], [1.8637, 10.8623, 14.1502], [-0.003, 15.6079, 14.3979], [3.6878, 4.2262, 10.7889], [-5.5317, 8.9144, 11.1442], [-5.5317, 10.8873, 14.1797], [1.907, 7.2316, 14.3923], [-3.6903, 4.2593, 10.8225], [5.527, 8.8951, 11.1166], [5.5119, 10.8623, 14.1503], [-5.5317, 7.3383, 14.3855], [-0.0069, 4.2464, 10.8164], [-0.0066, 0.6189, 11.1403], [-0.1046, 2.5415, 14.1564], [-1.8409, 7.32, 14.3979]]}}}, "across [100]": {"the hops in one period of r²SCAN's route, each in some orientation and sense": [8, 7, 1, 5], "limiting hop": {"r²SCAN": 8, "PBEsol": 8, "RPBE": 8}, "migration barrier, eV": {"PBEsol": 1.95, "RPBE": 1.7}, "activation energy, with its formation, eV": {"r²SCAN": 2.33, "PBEsol": 2.46, "RPBE": 2.09, "spread": "0.37 eV, or 16% of their mean size"}, "rates": {"r²SCAN unstable mode, i THz": 1.9, "r²SCAN Vineyard prefactor from form 1, in the fixed cell, THz": 15.0, "prefactor in a method with another limiting hop or lowest form, from r²SCAN's vibrations of those, as used, THz": {"PBEsol": 19.0}, "log10 of the passages over one such saddle each way, per second, over the number of defects in the lowest form": {"100 °C": {"r²SCAN": -13.3, "PBEsol": -13.0, "RPBE": -9.7, "spread": 3.6}, "300 °C": {"r²SCAN": -4.0, "PBEsol": -3.9, "RPBE": -1.7, "spread": 2.3}, "400 °C": {"r²SCAN": -1.5, "PBEsol": -1.3, "RPBE": 0.5, "spread": 2.0}}}, "log10 of the defect's own diffusion coefficient at 300 °C, in cm²/s": {"r²SCAN": -18.4, "PBEsol": -18.1, "RPBE": -16.3}, "log10 of δD, in cm³/s": {"100 °C": {"r²SCAN": -40.7, "PBEsol": -42.1, "RPBE": -37.6, "spread": 4.5}, "300 °C": {"r²SCAN": -29.7, "PBEsol": -30.5, "RPBE": -27.8, "spread": 2.7}, "400 °C": {"r²SCAN": -26.7, "PBEsol": -27.3, "RPBE": -25.0, "spread": 2.3}}, "limiting saddle, in r²SCAN": {"moving atoms": [{"element": "Si", "off the straight line": 1.05, "neighbours": {"Si": "1 at 2.23", "Zr": "1 at 2.70"}, "Bader charge": -0.01}], "structure": {"elements, in order": "Si20Zr10Si39Zr20", "positions": [[-3.6878, 12.0593, 6.5], [-3.6878, 8.6075, 6.8414], [5.5317, 7.7901, 8.4824], [-3.6878, 12.6263, 8.8238], [0.0, 12.0593, 6.5], [0.0, 8.6075, 6.8414], [0.0, 16.0781, 8.4824], [0.0, 12.6263, 8.8238], [1.8439, 3.7713, 6.5], [-7.3756, 8.6075, 6.8414], [1.8439, 7.7901, 8.4824], [1.8439, 4.3383, 8.8238], [3.6878, 12.0593, 6.5], [3.6878, 8.6075, 6.8414], [-5.5317, 7.7901, 8.4824], [3.6878, 12.6263, 8.8238], [-1.8439, 3.7713, 6.5], [7.3756, 8.6075, 6.8414], [-1.8439, 7.7901, 8.4824], [-1.8439, 4.3383, 8.8238], [-1.8439, 14.1603, 7.5363], [-1.8439, 10.5253, 7.7874], [1.8439, 14.1603, 7.5363], [1.8439, 10.5253, 7.7874], [3.6878, 5.8723, 7.5363], [-5.5317, 10.5253, 7.7874], [-3.6878, 5.8723, 7.5363], [5.5317, 10.5253, 7.7874], [0.0, 5.8723, 7.5363], [0.0, 2.2373, 7.7874], [-3.6803, 10.4421, 9.8212], [7.3832, 6.969, 10.1405], [5.5281, 6.1557, 11.7798], [-3.7136, 11.0691, 12.1876], [-3.7098, 8.9243, 13.1579], [-1.8332, 13.6475, 13.4659], [-3.8358, 9.0598, 15.5707], [0.0005, 10.421, 9.7854], [-7.3743, 6.9745, 10.1358], [-0.0321, 14.4459, 11.8033], [0.025, 10.9732, 12.1302], [0.0093, 8.9538, 13.3785], [1.8558, 13.6252, 13.4747], [0.0221, 12.8639, 14.93], [1.8484, 4.6482, 14.9535], [1.8411, 2.1437, 9.7962], [3.6796, 6.9828, 10.1369], [1.8715, 6.172, 11.7857], [1.8157, 2.7483, 12.137], [-7.3949, 8.88, 13.1145], [3.6728, 5.3522, 13.4413], [3.6421, 9.0876, 15.4238], [-7.3851, 9.0874, 15.4249], [3.6841, 10.4274, 9.8028], [-3.6771, 6.9909, 10.1405], [-5.5371, 6.1795, 11.7529], [3.7173, 11.0515, 12.1359], [3.7058, 8.8919, 13.1084], [-3.6807, 5.3319, 13.4861], [3.6902, 12.9322, 14.9513], [6.8551, 2.002, 16.7013], [-1.844, 2.1526, 9.8055], [-0.0029, 6.9902, 10.1482], [-1.8432, 6.1964, 11.7751], [-1.8454, 2.7486, 12.1491], [7.3844, 8.8721, 13.115], [-0.0165, 5.3496, 13.4978], [-1.8403, 4.6622, 14.9864], [7.3612, 9.0819, 15.4254], [-1.8468, 12.5193, 10.8315], [-1.8307, 8.9187, 11.1539], [-1.7975, 10.8894, 14.1269], [5.5312, 7.3258, 14.3069], [1.848, 12.529, 10.8183], [1.8302, 8.9049, 11.1463], [1.9133, 10.8973, 14.1142], [0.0029, 15.5722, 14.3812], [3.6811, 4.2431, 10.8073], [-5.528, 8.9175, 11.1295], [-5.6355, 10.8564, 14.1468], [1.9031, 7.2762, 14.3117], [-3.6776, 4.255, 10.8048], [5.5375, 8.8921, 11.1272], [5.5377, 10.8552, 14.1667], [-5.5327, 7.2952, 14.325], [-0.007, 4.2564, 10.8171], [-0.0007, 0.6117, 11.1157], [-0.0124, 2.5668, 14.1658], [-1.9244, 7.2917, 14.3489]]}}}}, "for reference, copper's vacancy on (111), calculated alike": {"migration barrier, eV": {"r²SCAN": 0.74, "PBEsol": 0.75, "RPBE": 0.63}, "activation energy, with its formation, eV": {"r²SCAN": 1.61, "PBEsol": 1.68, "RPBE": 1.35}}, "doubts": ["Some of these results are doubtful; see the notes after them."], "notes_on_the_results": {"doubts": ["We chose this cut among ideal ones. ", "In r²SCAN the Si adatom on (021) forms for under 0.15 eV, so in equilibrium this face wouldn't stay as it was cut."]}, "run_times": ["r²SCAN relaxation of the crystal, and its stresses in each functional, in the DFT code (6 atoms): 92 s on 16 vCPUs (AMD EPYC).", "r²SCAN relaxation of the clean face in the DFT code (18 atoms): 13 s on 16 vCPUs (AMD EPYC).", "r²SCAN relaxation, 6 runs (89 to 90 atoms): 31 to 112 s each on 16 vCPUs (AMD EPYC).", "r²SCAN single point, with a search for lower electronic states, in the DFT code (90 atoms): 261 s on 16 vCPUs (AMD EPYC).", "PBEsol single point, with a search for lower electronic states, in the DFT code (90 atoms): 71 s on 16 vCPUs (AMD EPYC).", "RPBE single point, with a search for lower electronic states, in the DFT code (90 atoms): 108 s on 16 vCPUs (AMD EPYC).", "r²SCAN vibrations in the DFT code, 5 runs (89 to 90 atoms): 45 to 267 s each on one H200.", "search for forms and paths on a learned potential (89 atoms): 1,177 s on 16 vCPUs (AMD EPYC).", "r²SCAN single points on proposed structures in the DFT code, 6 runs (89 atoms): 51 to 178 s each on 16 vCPUs (AMD EPYC).", "r²SCAN climbing-image elastic band in the DFT code, 11 runs (89 atoms): 16 to 30 s each on one H200.", "r²SCAN relaxation, 3 runs (89 atoms): 11 s each on one H200.", "r²SCAN single point, with a search for lower electronic states, in the DFT code, 18 runs (89 atoms): 15 to 30 s each on one H200.", "PBEsol single point, with a search for lower electronic states, in the DFT code, 18 runs (89 atoms): 10 to 19 s each on one H200.", "RPBE single point, with a search for lower electronic states, in the DFT code, 18 runs (89 atoms): 10 to 24 s each on one H200."]}